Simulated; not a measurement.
{"formula": "Sr2Ca2Mg3", "space_group": "Cmmm", "property": "orbital make-up of the electronic states", "method": {"name": "r²SCAN, with Löwdin's projections of the states", "program": "our DFT code", "known_error": "In our tests on 61 crystals, our DFT code and VASP agreed within 0.05 eV on a centre and 1 point on a share nine times in ten, but another choice of orbitals often changes a share by 10 to 60% of itself, and typically moves a centre by 0.1 eV, or by 0.3 for an early metal's d and 0.7 for a metal's p."}, "notes": ["Our DFT code projects the states on free atoms' orbitals, made orthogonal by Löwdin's method, and our own script averages over energy, so counts and shares are approximate.", "Densities of states are of both spins, and are converged to about 5%, except beside narrow peaks and in dips. Those at the Fermi level are averaged over about 0.1 eV, so beside a steep edge they take in its tail.", "The rest of the states lies in shells that aren't named, such as most elements' outer s, or in no orbital, as between the atoms. Most metals' empty p shells aren't projected on, so their neighbours' counts and shares take in part of that weight.", "The empty d shells of Sr and Ca are projected on for the shares, and not for the counts.", "The d shells of Sr and Ca are wide enough to take in part of the neighbours' states, so their weight at the Fermi level can be too high."], "structure": {"cell": {"a": 4.126, "b": 31.962, "c": 3.913}, "sites": [["Sr", "4i", 0, 0.0691, 0], ["Ca", "4i", 0, 0.199, 0], ["Mg", "2c", 0.5, 0, 0.5], ["Mg", "4j", 0, 0.3614, 0.5]], "relaxed_in": "r²SCAN", "starting_structure": "a calculated one from the Alexandria database"}, "values": {"states_at_the_fermi_level_per_eV_per_atom": 0.79, "mean_states_per_eV_per_atom_in_ranges_from_the_fermi_level": {"−1.5 to 0 eV": 0.65, "−0.3 to 0 eV": 0.82, "0 to 0.3 eV": 0.82, "0 to 1.5 eV": 0.77}, "shares_at_the_fermi_level_percent": {"Sr 4d": 35, "Ca 3d": 28, "the rest": 37}, "states_at_the_fermi_level_per_eV_per_atom_of_its_element": {"Sr 4d": 0.96, "Ca 3d": 0.77}}, "ground_state": {"method": "r²SCAN", "program": "our DFT code", "energy_above_hull_meV_per_atom": 91, "magnetic_order": "none"}, "notes_on_the_results": {"notes": ["This analysis names no shell of its elements.", "Within 1.5 eV of the Fermi level the density of states, per eV and atom and averaged over about 0.1 eV, is highest (1.00) at −0.40 eV. Within 1.5 eV of the Fermi level it is lowest (0.41) at −1.30 eV."]}, "run_times": {"this_property": ["Our DFT code, r²SCAN single point with density of states (7 atoms, 9×9×9 k-mesh, 4,352-point k-mesh for the density of states): 35 s on 16 vCPUs (AMD EPYC)."]}}